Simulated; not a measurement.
{"formula": "Mn3Fe3Si2", "space_group": "R3m", "property": "magnetic moments under pressure", "method": {"name": "r²SCAN, from cells of slightly less and more volume with the shape and atoms relaxed, at 0 K", "program": "dft", "known_error": "In our tests of r²SCAN on three strongly magnetic metals, the net moment's fall with pressure was within 12% of the measured one in two of them, but three times too small in YFe₂, and in 29 crystals whose d ln m/d ln V was 1 or more, another meta-GGA found no magnetic order in half, and typically differed by a factor of two in the rest."}, "notes": ["r²SCAN can give V, Cr or Mn moments that are too large, or that the real metal lacks, and may then make it far too soft. In one test, on ten metals in which a third or more of the atoms were of those elements and had at least 1 μB, three bulk moduli were 24 to 43% below the measured ones, and the rest within 18%.", "The remaining notes are on the crystal's structure and ground state.", "r²SCAN puts the magnetic metals Cr, Fe and Co too low in energy beside many of their compounds, so one that has been made can seem unstable, most of all where that element is among its competing phases.", "r²SCAN can give a metal moments that are too large, or that the real one lacks, and can choose the wrong order.", "r²SCAN's large moments on Mn made several metals' volumes over 5% too large in our tests."], "caution": "The crystal's structure or ground state is in some doubt; see the notes after the results.", "values": {"log_moment_slope_with_log_volume": 1.03, "hydrostatic_bulk_modulus_GPa": 138}, "structure": {"cell": {"a": 4.06, "c": 20.027}, "sites": [["Mn", "3a", 0, 0, 0], ["Mn", "3a", 0, 0, 0.2507], ["Mn", "3a", 0, 0, 0.5034], ["Fe", "3a", 0, 0, 0.1233], ["Fe", "3a", 0, 0, 0.6299], ["Fe", "3a", 0, 0, 0.7539], ["Si", "3a", 0, 0, 0.3774], ["Si", "3a", 0, 0, 0.8768]], "relaxed_in": "r²SCAN", "starting_structure": "a calculated one from the Materials Project"}, "ground_state": {"method": "r²SCAN", "program": "dft", "energy_above_hull_meV_per_atom": 73, "magnetic_order": "antiferromagnetic", "kind_of_order_is_decided_in_this_method": false}, "notes_on_the_results": {"notes": ["With 2% less and more volume (steps of 0.02 in ln V), and the shape and atoms relaxed, in the same magnetic order, the pressure changes by +2.83 and −2.70 GPa, which is a bulk modulus of 138 GPa. Each 1% of volume changes a by 0.32% and c by 0.36%.", "The integral of the spin density's size, which is 2.19 μB per atom, changes by −2.18% when squeezed and by +1.96% when stretched, so d ln m/d ln V is 1.03.", "The remaining notes are on the crystal's structure and ground state.", "The magnetic order is undecided, since the lowest states are too close to rank with confidence."]}, "run_times": {"this_property": ["r²SCAN relaxation in a fixed cell, 5 runs (16 atoms, 432 k-points, spin-polarised): from 24 s (3 steps) to 38 s (4 steps) on 16 vCPUs (AMD EPYC), summing to 2.4 min."]}}